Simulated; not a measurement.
{"material": "amorphous SiO₂/largely crystalline HfO₂ with an oxide layer of 75% Mg and 25% Ga", "family": "dipole layers between amorphous silica and largely crystalline hafnia", "design": {"dopant": "Ga", "codopant": "Mg", "share": 75}, "added_cations_1e14_per_cm2": {"Ga": 1.81, "Mg": 5.44}, "method": "Learned potentials made this structure. NEP89 quenched the two films, and PET-MAD relaxed them, and then, with every mass set to 25 u, melted the middle of the stack at 5000 K, held it at 3200 K for 4.5 ps, cooled it to 1400 K in 9 ps and then to 100 K, and relaxed it. r²SCAN at 500 eV (PAW, Γ point, dipole correction) then relaxed it for up to 12 steps, towards 0.12 eV/Å. Atoms tagged 0 stayed where the potentials put them, and those tagged 2 moved as one body. The undoped stacks' and crystalline oxides' values were calculated beforehand in the DFT code, with the same PAW files. A threshold shift is the vacuum step of a blank, which is the same stack with a layer of HfO₂, less this stack's.", "check_against_measurements": "This method missed its check: for six elements, differences between mean shifts were 0.32 V off, where 0.25 was allowed and predicting no change gives 0.44. That supports a large change's direction, and not its size. The other quantities are unchecked. No measured shift was compared for Ga.", "limits": "There is no silicon channel, gate metal or fixed charge, and the layer was put at the interface by hand. The potentials have no explicit long-range electrostatics. PET-MAD's energies favour large dipoles more than r²SCAN's do, so it probably exaggerates differences between layers. The slab's free faces can set its gap. The melt's height is fixed by an assumed volume for each oxide, which the added thickness mostly repeats.", "note": "This is one small glass. Its step scatters from glass to glass by 0.6 to 1.2 V, depending on the layer, so only the mean of many is a prediction. A state's shares are as the DFT code divides it among the atoms, and another division would give other shares.", "zero_of_the_shifts": "The blank only adds HfO₂ to HfO₂, which should shift nothing, yet its vacuum step lies 0.26 ± 0.05 V from that of the stack with no layer, for an unknown cause. So the zero of these shifts is unsure by about that much, and those from the blank were mostly more negative than the measured ones. This layer's mean shift is negative from the blank and positive from the stack with no layer, so the calculation doesn't show which way it moves a threshold.", "threshold_shift_of_all_cells_V": {"mean": -0.257, "standard_error": 0.077, "cells": 128, "mean_from_the_stack_with_no_layer": 0.007}, "r2SCAN": {"vacuum_step_hafnia_less_silica_eV": -1.037, "slab_gap_eV": 4.456, "highest_filled_state_shares": {"O": 0.95, "Si": 0.0, "Hf": 0.05, "Mg": 0.0, "Ga": 0.0}, "lowest_empty_state_shares": {"O": 0.56, "Si": 0.04, "Hf": 0.29, "Mg": 0.07, "Ga": 0.04}, "threshold_shift_V": -0.787, "largest_force_left_eV_per_angstrom": 0.054, "dopants": {"Ga": {"effective_coordination_number": 4.55, "oxygen_bond_angstrom": 1.913, "share_of_its_oxygens_on_Si": 0.12, "share_of_its_oxygens_on_Hf": 0.75}, "Mg": {"effective_coordination_number": 4.25, "oxygen_bond_angstrom": 2.022, "share_of_its_oxygens_on_Si": 0.83, "share_of_its_oxygens_on_Hf": 0.28}}, "Si_O_Si_bridges": 41, "oxygens_on_one_Si": 14, "O_O_bonds": 0}, "structure_from_the_learned_potentials": {"cell_angstrom": [10.5, 10.5, 28.0], "elements": "O Si O O O O O O Si Si O O O Si O O O Si O O Si O O O Si Si O Si Si Si Si O O O O O O Si Si O Si O Si O O O O O Si Si O O O Si O O O Si O O Si O Si O O Si Si O O O O O Hf O O O Hf O O O O O O O O O Hf O Hf O O O O O O O Hf O O O O O Hf O Hf O O O Hf O Hf Hf Hf O O O Hf O Hf Hf O O O Hf Hf O Hf O Hf O O Hf O O O Hf O Hf Hf Hf O Hf O O Mg Ga Ga O O Mg O Mg O O Mg O O O Mg Mg O", "tags": "11000011000111110101000110110001100010001001010111000100100101010110100021211122221122221212212211122111121222221212111121122122212211111212211111111111111111111", "positions_angstrom": [[9.074, 6.884, 11.923], [0.767, 1.214, 9.367], [7.84, 9.416, 5.724], [8.157, 5.403, 7.513], [1.144, 0.239, 5.97], [3.814, 4.537, 5.711], [6.45, 8.745, 10.522], [6.833, 0.788, 9.77], [5.002, 1.686, 6.246], [2.759, 5.348, 6.674], [5.724, 2.92, 5.5], [3.758, 1.375, 11.891], [4.357, 10.192, 9.933], [3.208, 0.056, 11.001], [6.393, 1.842, 12.326], [3.138, 5.869, 12.25], [7.448, 3.324, 9.022], [9.01, 5.296, 11.458], [1.737, 1.59, 8.093], [1.785, 0.322, 10.3], [8.158, 5.497, 5.886], [0.932, 2.723, 5.772], [3.029, 6.828, 6.092], [9.17, 5.139, 9.828], [9.6, 8.426, 11.849], [9.995, 9.21, 8.776], [9.97, 8.676, 10.283], [0.084, 2.885, 11.984], [6.322, 9.556, 6.29], [4.019, 7.942, 6.708], [8.679, 4.283, 8.563], [5.033, 5.571, 10.131], [10.325, 4.501, 12.028], [1.177, 5.092, 6.572], [6.14, 9.698, 7.908], [0.122, 8.522, 5.728], [7.396, 6.13, 15.418], [4.744, 5.787, 8.57], [5.435, 4.437, 5.955], [9.903, 0.354, 8.826], [4.611, 5.467, 11.717], [5.652, 0.36, 5.63], [0.051, 3.935, 6.35], [4.583, 3.858, 12.316], [9.838, 3.474, 7.745], [5.145, 2.734, 10.121], [8.956, 8.503, 7.764], [1.727, 10.456, 14.535], [1.801, 9.172, 13.469], [6.278, 2.219, 9.107], [4.578, 7.365, 8.144], [5.369, 8.294, 5.876], [9.338, 4.465, 5.396], [5.646, 9.517, 15.144], [8.583, 6.984, 5.485], [2.973, 9.179, 6.617], [0.296, 2.386, 10.387], [1.333, 9.26, 6.574], [5.412, 1.902, 7.791], [1.445, 2.764, 12.876], [9.041, 8.372, 6.142], [2.858, 9.553, 12.248], [1.845, 1.586, 6.473], [8.378, 9.363, 12.322], [5.596, 4.886, 7.517], [5.044, 2.422, 11.689], [5.942, 9.836, 9.529], [3.397, 1.702, 6.063], [0.42, 8.691, 12.789], [3.217, 5.222, 8.256], [0.969, 8.95, 8.131], [6.674, 5.241, 5.256], [6.528, 7.76, 22.318], [3.388, 0.932, 17.05], [10.484, 6.022, 22.691], [1.674, 4.33, 16.783], [8.098, 9.319, 17.449], [9.303, 4.171, 17.072], [2.426, 9.518, 22.738], [5.231, 9.509, 22.687], [2.745, 4.263, 20.914], [0.025, 4.274, 20.728], [4.006, 9.506, 19.067], [6.799, 4.567, 17.447], [2.427, 6.012, 22.732], [8.001, 0.764, 20.927], [6.527, 0.761, 22.314], [7.673, 9.514, 22.744], [0.299, 4.234, 18.47], [0.032, 0.765, 20.731], [6.648, 2.508, 19.115], [10.477, 2.525, 22.682], [2.75, 0.763, 20.923], [3.38, 2.659, 14.96], [5.282, 7.755, 20.729], [8.003, 7.768, 20.933], [2.62, 9.587, 16.339], [1.118, 9.847, 17.755], [9.366, 2.59, 19.103], [5.274, 4.26, 20.721], [2.421, 2.517, 22.733], [4.663, 9.192, 16.489], [5.027, 0.773, 18.499], [9.471, 9.424, 19.102], [5.674, 5.196, 15.607], [0.033, 7.779, 20.738], [6.078, 1.669, 16.889], [7.997, 4.269, 20.921], [3.865, 6.012, 21.204], [7.668, 2.514, 22.733], [9.115, 6.018, 21.217], [1.277, 4.266, 22.311], [2.998, 5.866, 17.16], [5.28, 0.756, 20.726], [1.252, 2.327, 18.162], [5.23, 6.005, 22.683], [5.256, 7.957, 18.434], [8.91, 0.808, 17.304], [0.438, 7.759, 18.522], [8.355, 6.06, 17.14], [5.226, 2.513, 22.68], [9.598, 7.752, 17.001], [4.922, 6.685, 16.866], [1.283, 7.768, 22.321], [1.278, 0.767, 22.316], [4.217, 5.975, 19.053], [3.866, 9.513, 21.21], [7.673, 6.011, 22.742], [9.11, 2.518, 21.208], [5.516, 8.442, 13.971], [10.483, 9.526, 22.702], [3.861, 2.514, 21.203], [4.033, 2.506, 19.115], [5.016, 0.403, 14.538], [6.494, 9.805, 18.528], [7.886, 2.615, 17.606], [7.185, 7.463, 18.053], [6.523, 4.262, 22.309], [0.011, 0.795, 18.615], [9.119, 9.518, 21.222], [2.751, 7.766, 20.926], [5.308, 4.051, 18.736], [1.45, 5.948, 18.677], [9.457, 6.011, 19.007], [7.933, 0.696, 11.733], [2.708, 2.713, 16.845], [5.173, 2.041, 15.302], [7.16, 9.565, 15.728], [2.211, 7.751, 17.194], [2.808, 4.323, 13.581], [5.595, 6.368, 12.591], [4.006, 7.136, 13.703], [6.322, 3.418, 14.784], [7.687, 4.651, 12.006], [7.559, 3.207, 13.179], [9.213, 2.106, 12.479], [3.734, 5.562, 14.956], [2.538, 8.195, 14.516], [2.634, 1.436, 13.645], [6.684, 8.017, 12.344], [4.235, 4.047, 17.03]]}, "structure_after_r2SCAN": {"cell_angstrom": [10.5, 10.5, 28.0], "elements": "O Si O O O O O O Si Si O O O Si O O O Si O O Si O O O Si Si O Si Si Si Si O O O O O O Si Si O Si O Si O O O O O Si Si O O O Si O O O Si O O Si O Si O O Si Si O O O O O Hf O O O Hf O O O O O O O O O Hf O Hf O O O O O O O Hf O O O O O Hf O Hf O O O Hf O Hf Hf Hf O O O Hf O Hf Hf O O O Hf Hf O Hf O Hf O O Hf O O O Hf O Hf Hf Hf O Hf O O Mg Ga Ga O O Mg O Mg O O Mg O O O Mg Mg O", "tags": "11000011000111110101000110110001100010001001010111000100100101010110100021211122221122221212212211122111121222221212111121122122212211111212211111111111111111111", "positions_angstrom": [[8.894, 6.929, 11.872], [0.73, 1.252, 9.335], [7.84, 9.416, 5.724], [8.157, 5.403, 7.513], [1.144, 0.239, 5.97], [3.814, 4.537, 5.711], [6.394, 8.687, 10.486], [6.788, 0.77, 9.775], [5.002, 1.686, 6.246], [2.759, 5.348, 6.674], [5.724, 2.92, 5.5], [3.683, 1.363, 11.728], [4.306, 10.158, 9.825], [3.157, 0.019, 10.884], [6.311, 1.887, 12.225], [3.114, 5.989, 11.962], [7.448, 3.324, 9.022], [8.91, 5.351, 11.361], [1.737, 1.59, 8.093], [1.703, 0.342, 10.282], [8.158, 5.497, 5.886], [0.932, 2.723, 5.772], [3.029, 6.828, 6.092], [9.214, 5.194, 9.767], [9.519, 8.447, 11.794], [9.995, 9.21, 8.776], [9.954, 8.631, 10.251], [-0.011, 2.948, 11.869], [6.322, 9.556, 6.29], [4.019, 7.942, 6.708], [8.679, 4.283, 8.563], [5.134, 5.615, 10.116], [10.174, 4.556, 12.023], [1.177, 5.092, 6.572], [6.14, 9.698, 7.908], [0.122, 8.522, 5.728], [7.456, 6.387, 14.809], [4.744, 5.787, 8.57], [5.435, 4.437, 5.955], [9.903, 0.354, 8.826], [4.583, 5.436, 11.644], [5.652, 0.36, 5.63], [0.051, 3.935, 6.35], [4.416, 3.847, 12.174], [9.838, 3.474, 7.745], [5.113, 2.772, 10.033], [8.956, 8.503, 7.764], [1.642, 10.588, 14.253], [1.708, 9.248, 13.308], [6.281, 2.212, 9.09], [4.578, 7.365, 8.144], [5.369, 8.294, 5.876], [9.338, 4.465, 5.396], [5.599, 9.684, 14.688], [8.583, 6.984, 5.485], [2.973, 9.179, 6.617], [0.24, 2.47, 10.285], [1.333, 9.26, 6.574], [5.412, 1.902, 7.791], [1.354, 2.854, 12.723], [9.041, 8.372, 6.142], [2.796, 9.453, 12.067], [1.845, 1.586, 6.473], [8.325, 9.408, 12.237], [5.596, 4.886, 7.517], [4.951, 2.425, 11.579], [5.905, 9.802, 9.51], [3.397, 1.702, 6.063], [0.334, 8.666, 12.723], [3.217, 5.222, 8.256], [0.969, 8.95, 8.131], [6.674, 5.241, 5.256], [6.554, 7.982, 21.757], [3.464, 1.131, 16.62], [10.51, 6.243, 22.13], [1.699, 4.497, 16.297], [8.12, 9.529, 16.875], [9.347, 4.378, 16.463], [2.452, 9.74, 22.177], [5.257, 9.731, 22.126], [2.771, 4.484, 20.353], [0.051, 4.495, 20.167], [4.046, 9.738, 18.522], [6.866, 4.809, 16.889], [2.453, 6.234, 22.171], [8.026, 0.985, 20.366], [6.552, 0.983, 21.753], [7.698, 9.736, 22.183], [0.297, 4.439, 17.912], [0.057, 0.986, 20.17], [6.682, 2.737, 18.55], [10.503, 2.747, 22.121], [2.776, 0.984, 20.362], [3.372, 2.838, 14.599], [5.307, 7.976, 20.168], [8.029, 7.989, 20.372], [2.683, 9.784, 16.055], [1.124, 10.047, 17.314], [9.362, 2.813, 18.534], [5.3, 4.481, 20.161], [2.446, 2.739, 22.172], [4.73, 9.341, 16.076], [5.125, 0.987, 18.01], [9.452, 9.647, 18.548], [5.688, 5.496, 14.916], [0.059, 8.001, 20.177], [6.161, 1.786, 16.367], [8.023, 4.49, 20.36], [3.891, 6.234, 20.644], [7.694, 2.736, 22.172], [9.141, 6.239, 20.656], [1.303, 4.488, 21.75], [3.03, 6.057, 16.639], [5.306, 0.978, 20.166], [1.272, 2.512, 17.69], [5.256, 6.227, 22.122], [5.289, 8.147, 17.878], [8.929, 1.021, 16.719], [0.457, 7.951, 18.013], [8.39, 6.27, 16.552], [5.252, 2.734, 22.119], [9.65, 7.97, 16.445], [4.985, 6.847, 16.288], [1.309, 7.989, 21.76], [1.303, 0.988, 21.755], [4.276, 6.2, 18.504], [3.892, 9.735, 20.649], [7.699, 6.232, 22.181], [9.136, 2.74, 20.647], [5.391, 8.575, 13.549], [10.508, 9.747, 22.141], [3.887, 2.735, 20.642], [4.077, 2.752, 18.558], [4.852, 0.545, 14.161], [6.558, 9.993, 18.009], [7.904, 2.847, 17.023], [7.21, 7.677, 17.446], [6.549, 4.484, 21.749], [-0.021, 1.01, 18.073], [9.145, 9.74, 20.661], [2.777, 7.987, 20.365], [5.381, 4.315, 18.175], [1.428, 6.128, 18.146], [9.447, 6.213, 18.442], [7.84, 0.702, 11.678], [2.779, 2.913, 16.512], [5.139, 2.211, 14.898], [7.148, 9.777, 15.144], [2.372, 7.983, 16.954], [2.632, 4.428, 13.392], [5.551, 6.175, 12.738], [3.822, 7.329, 13.358], [6.322, 3.59, 14.439], [7.543, 4.692, 11.754], [7.548, 3.259, 12.95], [9.135, 2.136, 12.33], [3.552, 5.76, 14.582], [2.463, 8.313, 14.365], [2.569, 1.552, 13.439], [6.753, 7.891, 12.274], [4.272, 4.247, 16.529]]}, "run_times": ["melt and quench of 2 cells with the learned potential PET-MAD, 64 runs (161 atoms): 2,047 to 5,762 s each on 4 vCPUs (AMD EPYC, Intel Xeon).", "r²SCAN relaxation, 128 runs (161 atoms): 95 to 1,109 s each on 16 vCPUs (AMD EPYC, Intel Xeon).", "HSE06 single point, 4 runs (161 atoms): 437 to 727 s each on 16 vCPUs (AMD EPYC, Intel Xeon)."]}